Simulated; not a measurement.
{"formula": "Cu2CdGeTeSe3", "space_group": "Cm", "property": "electric field gradients and quadrupole couplings", "method": {"name": "r²SCAN+rVV10", "program": "dft", "known_error": "In our tests on 74 crystals, 83 quadrupole couplings of various elements lay typically 10% from the measured ones, and within 25% four times in five, though small ones can be far off."}, "notes": ["The gradients are for atoms at rest. Vzz is the tensor's principal value of largest size. A coupling is the size of eQVzz/h, for the isotope's tabulated quadrupole moment Q (Stone, IAEA, INDC(NDS)-0833, 2021). A site's number counts its element's sites in the structure's order.", "Spin–orbit coupling is left out, which can move the gradients at and beside Te. In our tests it moved some heavy elements' by next to nothing, and Bi's in Bi₂Se₃ by over half.", "The remaining notes are on the crystal's structure and ground state.", "The ground state's two gaps alone don't show whether spin–orbit coupling has inverted the bands.", "r²SCAN+rVV10 puts Cu's and Ag's filled d levels too high, so such a compound's gap is typically 0.6 to 1.1 eV too narrow, and can close."], "caution": "Some of these results are doubtful; see the notes after them.", "values": {"sites": {"Cu": {"Vzz_1e21_V_per_m2": 0.87, "asymmetry": 0.99, "isotope": "63Cu", "quadrupole_coupling_size_MHz": 4.64, "highest_NQR_line_MHz": 2.67}, "Cd": {"Vzz_1e21_V_per_m2": 3.55, "asymmetry": 0.02}, "Ge": {"Vzz_1e21_V_per_m2": -1.43, "asymmetry": 0.38, "isotope": "73Ge", "quadrupole_coupling_size_MHz": 6.77, "highest_NQR_line_MHz": 1.12}, "Te": {"Vzz_1e21_V_per_m2": 44.7, "asymmetry": 0.36}, "Se1": {"Vzz_1e21_V_per_m2": 26.4, "asymmetry": 0.4}, "Se2": {"Vzz_1e21_V_per_m2": 26.7, "asymmetry": 0.15}}}, "structure": {"cell": {"a": 8.291, "b": 8.261, "c": 6.935, "beta": 125.91}, "sites": [["Cu", "4b", 0, 0.2365, 0], ["Cd", "2a", 0.4922, 0, 0.4748], ["Ge", "2a", 0.9781, 0, 0.4823], ["Te", "2a", 0.3634, 0, 0.7678], ["Se", "2a", 0.8869, 0, 0.7536], ["Se", "4b", 0.3545, 0.2704, 0.2156]], "relaxed_in": "r²SCAN+rVV10", "starting_structure": "a calculated one from the Open Quantum Materials Database"}, "ground_state": {"method": "r²SCAN+rVV10", "program": "dft", "energy_above_hull_meV_per_atom": 17, "magnetic_order": "none"}, "notes_on_the_results": {"notes": ["By Löwdin's projections, Cu's d orbitals hold 9.82 electrons, and dxy + dx²−y² − (dxz + dyz)/2 − dz² is 0.00, with z along the axis of Vzz. These counts move charge from anions to cations, so they compare only between sites with like neighbours, and to about 0.03 electron. A positive imbalance makes Vzz more positive, but uneven p orbitals, which aren't counted, often outweigh it.", "Where the asymmetry is near 1, Vzz's sign and axis say little."]}, "run_times": {"this_property": ["r²SCAN+rVV10 single point with electric field gradients (8 atoms, 200 k-points): 25 s on 4 vCPUs (AMD EPYC).", "r²SCAN+rVV10 single point (8 atoms, 200 k-points): 32 s on 4 vCPUs (AMD EPYC).", "Together these used 3.8 vCPU-minutes."]}}